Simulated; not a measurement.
{"subject": "a clean grain boundary", "material": "Mo (bcc)", "boundary": "Σ55 (756)[11-2] symmetric tilt boundary", "method": "Plane-wave PAW DFT in our DFT code, at 0 K, without vibrations or spin–orbit coupling. The cell is a periodic bicrystal of 84 atoms, with two equivalent boundaries about 13 Å apart. r²SCAN relaxed its atoms (to 0.01 eV/Å, from a shaken start in place of the program's test for saddles) and its third vector, with the other two held at r²SCAN's bulk lattice. The boundary's energy is the bicrystal's excess over the perfect crystal, on the same k-points in the plane. The work of separation is the energy to part one boundary into two faces in the same repeat, so it has no plastic work and no larger reconstruction. The faces are as the cut leaves them, and may keep part of the boundary. r²SCAN relaxed the faces on a coarser mesh, and their energy is on the bicrystal's. The values in PBEsol and RPBE are single points on r²SCAN's structures, scaled evenly to each method's own bulk volume. The bicrystal's mesh has 66 k-points, a Gaussian smearing of 0.15 eV is extrapolated to none, and the smooth cutoff's middle is 450 eV in r²SCAN, 450 eV in PBEsol and 450 eV in RPBE. The search for lower electronic states was on for these energies.", "search": "Potentials only proposed the structures. 641 trials, many with annealing, varied the grains' slide and the boundary's number of atoms, in repeats of up to 2 coincidence cells. Most ran on the learned potential NEP89, and the learned potential PET-MAD ranked the best. The first two searches, which were independent, ended on the same energy. r²SCAN relaxed 6 candidates, and this is the lowest that ended soundly, or the simplest within 0.003 J/m² plus 0.7% of it. The cut is the weakest that the potential found among 73 flat and wavy ones, with the two weakest compared in r²SCAN.", "lab_check": "This sort missed its lab check, of clean boundaries in metals. The median of three of our higher-energy boundaries stood for a polycrystal. The energies were measured hot, and ours are at 0 K. Works of separation are unchecked.", "our_tests": "These are of samples from all our crystals. Of 62 boundaries searched again, about three times as long and from other seeds, 4 fell by 3 to 5% in energy and no other by over 1%. In 30, grains 1.7 times as thick changed the energy by 1.3% on average (at most 6.5%), and the excess volume by 0.03 Å (10% of its mean). Relaxing 13 again, with no symmetry and the program's own tolerances and test for saddles, left 12 within 0.5%, while one grain of the other transformed. On six, VASP's r²SCAN was within 3% of our DFT code's in the work of separation, and in the energy within 4%, or 0.003 J/m² for a twin of 0.02.", "geometry": {"relation": "The upper grain is the lower one turned by 180° about the boundary's normal.", "disorientation_deg": 57.6, "lower_grain's_directions": {"x": "[11-2]", "y": "[-8 10 1]"}, "r²SCAN_lattice_constants_A": [3.151, 3.151, 3.151], "in_series": ["symmetric tilt about [11-2], at 164.5° (the tilt angle, which is 0° on (1-10))"]}, "boundary_energy_J_m2": {"r²SCAN": 2.116, "PBEsol": 2.056, "RPBE": 1.885}, "work_of_separation_J_m2": {"r²SCAN": 4.43, "PBEsol": 4.75, "RPBE": 3.82}, "agreement": "The methods agree on the sign of the boundary's energy, and span 11% of r²SCAN's value. The methods agree on the sign of the work of separation, and span 21% of r²SCAN's value.", "r²SCAN_form": {"about": "A bond joins atoms within 3.8 Å. An atom is disturbed if its nearest shells, of twelve or more atoms, lie, as a root mean square, over a tenth of the shortest bond from their places in either grain. A hole's radius is the distance from its middle to the nearest nucleus. Counts are for one boundary.", "excess_volume_A3_per_A2": 0.23, "repeat_in_coincidence_cells": 1, "repeat's_area_A2": 52.1, "the_boundary's_plane_is": "no mirror or glide plane", "disturbed_atoms_per_nm2": 30.7, "net_bonds_missing_per_nm2": 11.5, "bonds_cut_in_separation_per_nm2": 57.6, "shortest_distances_A": {"bicrystal": {"Mo–Mo": 2.39}, "bulk": {"Mo–Mo": 2.73}}, "roomiest_hole's_radius_A": {"bicrystal": 2.17, "bulk": 1.76}}, "r²SCAN_sites": {"about": "The 12 most disturbed of the boundary's unlike sites, and then the bulk's.", "columns": ["element", "height_over_the_boundary_A", "in_each_repeat", "bonds", "shortest_bond_A", "mean_bond_A", "voronoi_volume_A3", "bader_charge_e"], "rows": [["Mo", -0.52, 1, 11, 2.39, 2.77, 15.0, -0.21], ["Mo", -0.66, 1, 12, 2.56, 2.84, 15.8, -0.13], ["Mo", -0.72, 1, 14, 2.64, 2.95, 16.7, 0.03], ["Mo", 0.58, 1, 13, 2.49, 2.89, 15.3, -0.1], ["Mo", 1.79, 1, 12, 2.39, 2.81, 14.9, -0.15], ["Mo", 0.65, 1, 13, 2.66, 2.92, 16.7, 0.01], ["Mo", -1.26, 1, 13, 2.64, 2.98, 17.6, 0.01], ["Mo", -0.95, 1, 15, 2.6, 3.05, 17.5, 0.1], ["Mo", 0.82, 1, 14, 2.6, 2.99, 17.4, 0.08], ["Mo", 1.03, 1, 15, 2.64, 3.1, 18.1, 0.07], ["Mo", -1.89, 1, 13, 2.49, 2.89, 15.3, -0.11], ["Mo", 1.85, 1, 13, 2.56, 2.9, 15.7, -0.07], ["Mo", "bulk", null, 14, 2.73, 2.91, 15.6, 0.0]]}, "r²SCAN_other_forms": [{"repeat_in_coincidence_cells": 2, "boundary_energy_J_m2": 2.186, "excess_volume_A3_per_A2": 0.24}, {"repeat_in_coincidence_cells": 2, "boundary_energy_J_m2": 2.197, "excess_volume_A3_per_A2": 0.24}], "r²SCAN_structure": {"about": "The relaxed bicrystal, in Cartesian Å. One boundary lies at z = 12.85, and the other at about 0.", "cell": [[7.718, 0.0, 0.0], [-1.286, 6.745, 0.0], [0.0, 0.0, 25.694]], "atoms": ["Mo 3.12 2.67 0.58", "Mo 7.01 0.44 0.65", "Mo 1.86 4.94 0.82", "Mo 5.77 2.76 1.03", "Mo 1.76 0.69 1.79", "Mo 4.39 5.19 1.85", "Mo 0.46 3.01 2.08", "Mo 4.42 0.74 2.39", "Mo -0.77 5.26 2.72", "Mo 3.11 3.11 3.08", "Mo 6.92 0.90 3.33", "Mo 1.80 5.42 3.61", "Mo 5.66 3.21 3.91", "Mo 1.79 1.03 4.29", "Mo 4.37 5.56 4.53", "Mo 0.52 3.35 4.84", "Mo 4.37 1.14 5.14", "Mo -0.78 5.66 5.42", "Mo 3.08 3.48 5.74", "Mo 6.94 1.27 6.03", "Mo 1.80 5.80 6.34", "Mo 5.66 3.59 6.64", "Mo 1.79 1.39 6.95", "Mo 4.38 5.93 7.23", "Mo 0.50 3.73 7.55", "Mo 4.38 1.52 7.85", "Mo -0.78 6.04 8.14", "Mo 3.09 3.84 8.41", "Mo 6.94 1.65 8.77", "Mo 1.79 6.19 9.03", "Mo 5.68 3.94 9.37", "Mo 1.81 1.74 9.63", "Mo 4.38 6.30 9.87", "Mo 0.46 4.09 10.30", "Mo 4.38 1.92 10.60", "Mo -0.75 6.43 10.80", "Mo 3.04 4.24 10.96", "Mo 6.98 2.03 11.59", "Mo 1.74 6.49 11.90", "Mo 5.72 4.29 12.13", "Mo 1.85 2.04 12.19", "Mo 4.38 6.59 12.33", "Mo 3.31 4.07 13.43", "Mo -0.58 6.30 13.50", "Mo 4.57 1.81 13.67", "Mo 0.66 3.99 13.88", "Mo 4.68 6.06 14.64", "Mo 2.04 1.55 14.70", "Mo 5.97 3.73 14.93", "Mo 2.01 6.01 15.24", "Mo 7.21 1.48 15.57", "Mo 3.32 3.64 15.93", "Mo -0.48 5.84 16.18", "Mo 4.63 1.32 16.46", "Mo 0.77 3.53 16.75", "Mo 4.64 5.71 17.14", "Mo 2.06 1.19 17.38", "Mo 5.92 3.40 17.68", "Mo 2.06 5.61 17.98", "Mo 7.21 1.08 18.27", "Mo 3.35 3.27 18.59", "Mo -0.51 5.47 18.88", "Mo 4.63 0.94 19.18", "Mo 0.77 3.16 19.48", "Mo 4.64 5.36 19.80", "Mo 2.05 0.81 20.07", "Mo 5.93 3.02 20.40", "Mo 2.05 5.23 20.70", "Mo 7.21 0.70 20.99", "Mo 3.34 2.91 21.26", "Mo -0.51 5.09 21.62", "Mo 4.65 0.56 21.88", "Mo 0.75 2.80 22.22", "Mo 4.62 5.00 22.48", "Mo 2.05 0.45 22.72", "Mo 5.97 2.65 23.15", "Mo 2.05 4.83 23.45", "Mo 7.18 0.31 23.64", "Mo 3.39 2.50 23.81", "Mo -0.54 4.71 24.44", "Mo 4.69 0.26 24.75", "Mo 0.71 2.45 24.98", "Mo 4.58 4.70 25.04", "Mo 2.05 0.15 25.17"]}, "run_times": ["search for the boundary's low forms, on the learned potential NEP89 (in LAMMPS) and the learned potential PET-MAD, 2 runs: 314 to 444 s each on 16 vCPUs (AMD EPYC).", "r²SCAN relaxation of the bulk, in our DFT code (1 atoms): 12 s on 16 vCPUs (AMD EPYC).", "r²SCAN relaxation of one form of the boundary, with single points of it and of the perfect crystal, in our DFT code, 4 runs (84 atoms): 633 to 968 s each on 16 vCPUs (AMD EPYC).", "r²SCAN relaxation of one form of the boundary, with single points of it and of the perfect crystal, in our DFT code, 2 runs (166 to 168 atoms): 683 to 1,197 s each on 32 vCPUs (AMD EPYC).", "r²SCAN single points of the bicrystal and the perfect crystal, in our DFT code (84 atoms): 1,990 s on 16 vCPUs (AMD EPYC).", "search for the weakest cut, on the learned potential PET-MAD (84 atoms): 67 s on 16 vCPUs (AMD EPYC).", "r²SCAN relaxation and single point of the cleaved cell, in our DFT code, 2 runs (84 atoms): 1,542 to 2,176 s each on 16 vCPUs (AMD EPYC).", "PBEsol relaxation of the bulk, in our DFT code (1 atoms): 13 s on 16 vCPUs (AMD EPYC).", "PBEsol single points of the bicrystal and the perfect crystal, in our DFT code (84 atoms): 1,312 s on 16 vCPUs (Intel Xeon).", "PBEsol single point of the cleaved cell, in our DFT code (84 atoms): 617 s on 16 vCPUs (AMD EPYC).", "RPBE relaxation of the bulk, in our DFT code (1 atoms): 13 s on 16 vCPUs (AMD EPYC).", "RPBE single points of the bicrystal and the perfect crystal, in our DFT code (84 atoms): 1,549 s on 16 vCPUs (AMD EPYC).", "RPBE single point of the cleaved cell, in our DFT code (84 atoms): 712 s on 16 vCPUs (AMD EPYC).", "r²SCAN single points of the bicrystal and the perfect crystal, in our DFT code, 2 runs (166 to 168 atoms): 2,046 to 2,876 s each on 32 vCPUs (AMD EPYC, Intel Xeon)."]}